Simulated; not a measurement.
{"property": "core-level binding energies and their shifts (XPS)", "surface": "bare Co(0001)", "species": "What this step leaves on the surface.", "step": "Dissociative adsorption, on bare Co(0001): GaMe₃ dissociates at its bond to Me", "equation": "GaMe₃ → GaMe₂* + Me*", "notation": "A star marks what is bound to the surface. Me is methyl.", "molecules": ["GaMe₃, trimethylgallium (TMGa)"], "structure_from": "r²SCAN+rVV10 in our DFT code relaxed it, after a search with a learned potential. In that functional the step's energy is -2.12 eV, where a negative one is downhill. That doesn't show that the step occurs, and the product may have lower forms.", "series": ["Core levels after a step on several surfaces: GaMe₃ dissociates at its bond to Me, changing the surface", "Core levels after a step on bare Co(0001): MMe₃ dissociates at its bond to Me, changing the central atom M"], "slab": "The slab was cut from the bulk crystal, with 4 atomic layers. The lowest 2 are held at the bulk's places. Here its cell has 64 Co, Ga, 3 C and 9 H in all, on 0.84 nm², which makes 1.19 of the added species per nm².", "definition": "A binding energy is the energy that takes one electron out of that atom's core shell, with the other electrons relaxed and the nuclei held, as in the main line of an X-ray photoelectron spectrum (XPS). It counts from the Fermi level. For a shift from a gas, the clean face's work function is added. A shift is this line less the other, so that a positive one is a higher binding energy. Its initial-state part is the change in the depth of the shell's Kohn–Sham level without a hole, and its final-state part is the rest, which is negative where the hole is better screened. Satellites, multiplets and vibrations are left out.", "method": "Plane-wave PAW DFT in VASP 6.6.1, in r²SCAN, RPBE and PBEsol, all on that one structure, with a cutoff of 450 eV, real-space projectors, Gaussian smearing of 0.15 eV, a shifted 3×3 mesh, and the Coulomb kernel cut off across the vacuum. The PAW files are Co, Ga_d, C and H. Each energy is the difference of two self-consistent total energies, with and without the hole (ΔSCF). The hole is spherical and has no spin, and the rest of the core is frozen. The runs are spin-polarised, with a free moment. The electron goes to the Fermi level. Our own classical correction, for a charge and its mirror image with the calculated dipole, takes out the repulsion of the hole's periodic images. Charges are Bader's, from critic2, and count the hole's own. They're only a rough guide to a shift, since a hole makes its atom's basin swell, and the border between two atoms of one element moves easily. So a species' gain of Bader electrons overstates what the hole draws from the slab, most of all where its atom is bonded to the surface. A bond here is a distance within about 0.4 Å of the sum of two covalent radii.", "scale": "The calculation gives only differences, so each functional is made to match one measured line of each element, which no shift depends on: Ga 2p3/2 at 1116.4 eV from the Fermi level in gallium (as given by the X-Ray Data Booklet); C 1s at 290.84 eV in CH4 gas (as given by Wang and Chong, 2025); Co 2p3/2 at 778.06 eV from the Fermi level in CoTe₂ (as given by Shelke et al., 2025).", "known_errors": "Our lab check was on faces of metals, clean and with atoms or small molecules. r²SCAN missed 19 measured shifts of the substrate's own top atoms by 0.07 eV on average, or 20% of their mean size (RPBE by 0.06 eV and PBEsol by 0.06 eV), and by 0.1 at most, and had the right sign in 15 of the 15 of 0.2 eV or more. It missed 34 binding energies by 0.20 eV on average, or 0.05% (RPBE by 0.26 eV and PBEsol by 0.27 eV), and by 0.7 at most. In a change of those from one species or surface to another it missed by 0.29 eV, or 23% of the changes' mean size. That met our own marks. It had no case like this one, with such a species on this sort of substrate, so these values' errors may be larger. The scale of Ga and Co is set in a metallic crystal, and carries over to other materials less well. On such scales r²SCAN's binding energies of gases were off from measurements by -0.1 to +0.1 eV for Sn, -1.2 to -0.3 eV for Ti, -1.1 to -0.3 eV for Cr, +0.3 to +0.4 eV for Fe and +0.2 to +0.9 eV for Co (at most 0.3%), and no other element was tested. A distance between such a line and another element's has that error too, and shifts between like compounds should be surer. On the molecules by which we chose the PAW files, r²SCAN's shifts differed on average from those of all-electron PySCF, whose whole core relaxes, by 0.04 eV for Ga (2%; 4 molecules; 0.29 eV in the final-state part alone), 0.05 eV for C (1%; 10 molecules; 0.03 eV in the final-state part alone) and 0.04 eV for Co (5%; 2 molecules; 0.17 eV in the final-state part alone). In tests on Al, Cu or Ru, a line moved by 0.02 eV on average and 0.07 at most with the holes twice as far apart, at the same coverage (6 holes, in PBEsol); by 0.01 eV on average and 0.02 at most with a finer k-mesh (6 holes, in PBEsol); by 0.04 eV on average and 0.14 at most with a cutoff of 600 eV and exact projectors (6 holes, in r²SCAN). At the top of a tall species the holes' distance moved one by 0.11 eV. No thicker slab of a metal was tested. No shift of a surface species from a free molecule was checked against measurements, and such a one also has the error of the face's vacuum level. The lines are for this coverage, and include the field of the species in the other cells. In three PBEsol tests outside metals, a quarter of the coverage moved a line by 0.14 to 0.37 eV, or 14 to 27% of the species' change to the vacuum level. A line also depends on its structure: bonds 0.02 Å shorter moved one molecule's Hf 4f by 0.22 eV.", "substrate": {"about": "Its own lines are of a hole in a supercell of 36 atoms of the bulk crystal, at the slab's calculated lattice. The scales' crystals have lattices of their own, so even a pure metal's line can differ a little from the one that sets its scale.", "binding_energy_eV": {"Co 2p3/2": {"r²SCAN": 778.42, "RPBE": 778.29, "PBEsol": 778.35}}, "clean_face's_work_function_eV": {"r²SCAN": 5.01, "RPBE": 4.78, "PBEsol": 5.1}, "work_function_with_the_species_in_r²SCAN_eV": 4.15}, "lines": [{"line": "Ga 2p3/2", "atom": "Ga1", "which_is": "Ga in C2H6Ga, bonded to 2 C, and to 3 Co of the surface", "atoms_like_it_with_itself": 1, "bond_lengths_ang": {"C": [1.98, 1.98], "surface Co": [2.48, 2.48, 2.79]}, "height_over_the_clean_face's_outermost_heavy_atom_ang": 2.1, "binding_energy_eV": {"r²SCAN": 1116.16, "RPBE": 1116.13, "PBEsol": 1116.09}, "shifts": [{"from": "free GaMe3's Ga bonded to 3 C", "eV": {"r²SCAN": -1.98, "RPBE": -2.09, "PBEsol": -1.88}, "initial-state_part_in_r²SCAN_eV": 1.15, "final-state_part_in_r²SCAN_eV": -3.13}], "in_r²SCAN": {"bader_charge_without_and_with_the_hole_e": [0.82, 0.74], "species'_gain_of_bader_electrons_with_the_hole": 0.99, "correction_for_the_hole's_images_already_included_eV": -0.01}}, {"line": "C 1s", "atom": "C2", "which_is": "C in CH3, bonded to 3 H, and to 3 Co of the surface", "atoms_like_it_with_itself": 1, "bond_lengths_ang": {"H": [1.11, 1.11, 1.11], "surface Co": [2.16, 2.16, 2.17]}, "height_over_the_clean_face's_outermost_heavy_atom_ang": 1.7, "binding_energy_eV": {"r²SCAN": 283.77, "RPBE": 283.89, "PBEsol": 283.93}, "shifts": [{"from": "free GaMe3's C bonded to 3 H and Ga", "eV": {"r²SCAN": -0.79, "RPBE": -0.89, "PBEsol": -0.64}, "initial-state_part_in_r²SCAN_eV": 2.24, "final-state_part_in_r²SCAN_eV": -3.03}], "in_r²SCAN": {"bader_charge_without_and_with_the_hole_e": [-0.5, -1.22], "species'_gain_of_bader_electrons_with_the_hole": 0.66, "correction_for_the_hole's_images_already_included_eV": 0.0}}, {"line": "C 1s", "atom": "C3", "which_is": "C in C2H6Ga, bonded to 3 H and Ga", "atoms_like_it_with_itself": 2, "bond_lengths_ang": {"H": [1.09, 1.09, 1.09], "Ga": [1.98]}, "height_over_the_clean_face's_outermost_heavy_atom_ang": 3.2, "binding_energy_eV": {"r²SCAN": 283.17, "RPBE": 283.22, "PBEsol": 283.2}, "shifts": [{"from": "free GaMe3's C bonded to 3 H and Ga", "eV": {"r²SCAN": -1.39, "RPBE": -1.56, "PBEsol": -1.38}, "initial-state_part_in_r²SCAN_eV": 0.99, "final-state_part_in_r²SCAN_eV": -2.38}], "in_r²SCAN": {"bader_charge_without_and_with_the_hole_e": [-0.44, -1.2], "species'_gain_of_bader_electrons_with_the_hole": 0.63, "correction_for_the_hole's_images_already_included_eV": -0.08}}, {"line": "Co 2p3/2", "atom": "Co4", "which_is": "surface Co bonded to 9 Co, and to Ga of the species", "atoms_like_it_with_itself": 3, "bond_lengths_ang": {"Co": "2.41 to 2.50", "species Ga": [2.48]}, "height_over_the_clean_face's_outermost_heavy_atom_ang": 0.0, "doubt": "The atom has a moment, so its measured line is split by the hole's spin, and this is only about the mean of those parts.", "binding_energy_eV": {"r²SCAN": 778.37, "RPBE": 778.19, "PBEsol": 778.23}, "shifts": [{"from": "the substrate's own line", "eV": {"r²SCAN": -0.04, "RPBE": -0.1, "PBEsol": -0.12}, "initial-state_part_in_r²SCAN_eV": -0.1, "final-state_part_in_r²SCAN_eV": 0.06}], "in_r²SCAN": {"bader_charge_without_and_with_the_hole_e": [-0.07, -0.15], "moment_without_and_with_the_hole_muB": [1.75, 0.44], "correction_for_the_hole's_images_already_included_eV": 0.0}}, {"line": "Co 2p3/2", "atom": "Co5", "which_is": "surface Co bonded to 9 Co, and to C of the species", "atoms_like_it_with_itself": 3, "bond_lengths_ang": {"Co": "2.42 to 2.49", "species C": [2.17]}, "height_over_the_clean_face's_outermost_heavy_atom_ang": 0.1, "doubt": "The atom has a moment, so its measured line is split by the hole's spin, and this is only about the mean of those parts.", "binding_energy_eV": {"r²SCAN": 778.35, "RPBE": 778.16, "PBEsol": 778.2}, "shifts": [{"from": "the substrate's own line", "eV": {"r²SCAN": -0.06, "RPBE": -0.13, "PBEsol": -0.15}, "initial-state_part_in_r²SCAN_eV": -0.11, "final-state_part_in_r²SCAN_eV": 0.05}], "in_r²SCAN": {"bader_charge_without_and_with_the_hole_e": [0.11, -0.01], "moment_without_and_with_the_hole_muB": [1.81, 0.49], "correction_for_the_hole's_images_already_included_eV": 0.0}}], "agreement_of_the_functionals": {"shifts_whose_sign_they_agree_on": 3, "shifts_whose_sign_they_disagree_on": 0, "other_shifts_within_0.1_eV_of_zero_in_one_or_more": 2, "their_mean_span": "0.16 eV, or 19% of the shifts' mean size"}, "clean_face's_top_atoms'_binding_energies_in_r²SCAN_eV": ["Co bonded to 9 Co, 0.0 Å deep: 778.28", "Co bonded to 12 Co, 1.9 Å deep: 778.47"], "structure": {"about": "In Å, with z along the outward normal. The atoms with lines are numbered, and the rest of the species and the slab's nearest atoms follow.", "cell_ang": [[9.853, 0.0, 0.0], [-4.927, 8.533, 0.0], [0.0, 0.0, 21.0]], "atoms": ["Ga1 0.00 0.00 0.00", "C2 0.32 5.88 -0.47", "C3 -0.76 1.46 1.10", "Co4 0.33 -1.24 -2.12", "Co5 0.33 7.32 -2.08", "H 0.31 6.89 -0.03", "H 1.20 5.37 -0.02", "H -0.57 5.36 -0.05", "C 0.88 -1.41 1.09", "H 0.33 -1.51 2.03", "H 1.89 -1.06 1.30", "H 0.94 -2.38 0.59", "H 0.07 2.12 1.37", "H -1.52 2.06 0.59", "H -1.18 1.03 2.01", "Co -0.91 5.17 -2.09", "Co 1.57 5.17 -2.09", "Co 0.32 -2.65 -4.08", "Co 1.55 8.01 -4.06", "Co -0.91 -0.51 -4.06", "Co 1.56 -0.51 -4.07", "Co 0.33 5.89 -4.05", "Co -0.90 8.02 -4.07", "Co -2.11 -1.21 -2.13", "Co 2.77 -1.21 -2.17", "Co 1.55 9.44 -2.16", "Co 1.56 -3.36 -2.17", "Co -0.91 -3.36 -2.16", "Co -0.91 9.44 -2.15", "Co -0.92 0.92 -2.12", "Co 1.56 0.91 -2.13", "Co -2.14 3.04 -2.17", "Co 0.33 3.02 -2.17", "Co 2.80 -2.65 -4.07", "Co -2.15 -2.65 -4.06", "Co 0.32 10.15 -4.08", "Co 0.32 1.62 -4.07", "Co -2.14 11.57 -2.15"]}, "run_times": ["the ground state of a slab in VASP, in PBEsol and then RPBE and then r²SCAN (77 atoms): 6,459 s on 16 vCPUs (AMD EPYC).", "a core hole of a slab in VASP, in PBEsol and then RPBE and then r²SCAN, 5 runs (77 atoms): 3,467 to 7,682 s each on 16 vCPUs (AMD EPYC, Intel Xeon)."]}